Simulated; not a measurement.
{"formula": "Ba3CaPdO6", "space_group": "R-3c", "property": "large polarons", "method": {"name": "r²SCAN, by Fröhlich's model and Feynman's solution of it, from the band masses, the Born charges and the vibrations at Γ", "program": "dft", "known_error": "In our tests on six simple semiconductors and halides, the electrons' coupling lay within 20% of the value that follows from measurements in five (listed by Devreese, arXiv:cond-mat/0004497) and was half of it in CuCl (whose measured phonon we took from memory), and holes, edges of d or f bands and compounds of Pb, Bi or Po weren't tested."}, "notes": ["Masses are in electron masses, at the polar phonons' energy from each band edge, and α is the Fröhlich coupling. The model leaves out short-range forces, which can trap a carrier whatever its α.", "Here k is in the reciprocal vectors of the cell that is given.", "The remaining notes are on the crystal's structure and ground state.", "In our tests on compounds of Rh, Ir, Pd, Pt or Au with oxygen or a halogen, the gap in r²SCAN was typically 30 to 50% narrower than HSE06's, which may itself be too wide."], "structure": {"cell": {"a": 10.237, "c": 11.727}, "sites": [["Ba", "18e", 0.3635, 0, 0.25], ["Ca", "6a", 0, 0, 0.25], ["Pd", "6b", 0, 0, 0], ["O", "36f", 0.0181, 0.1684, 0.3935]], "relaxed_in": "r²SCAN", "starting_structure": "a guess, made by putting other elements into another crystal's structure, and relaxing or resizing it with learned potentials"}, "values": {"electron_frohlich_coupling": 4.97, "electron_polaron_binding_meV": 250, "electron_polaron_mass_m_e": null, "hole_frohlich_coupling": 3.72, "hole_polaron_binding_meV": 183, "hole_polaron_mass_m_e": 5.5, "mean_longitudinal_polar_phonon_meV": 47}, "ground_state": {"method": "r²SCAN", "program": "dft", "energy_above_hull_meV_per_atom": 0, "magnetic_order": "none"}, "notes_on_the_results": {"notes": ["ε∞ is 4.79 and ε₀ is 14.4, and 1/ε∞ − 1/ε₀, as a mean over directions, is 0.139. The longitudinal polar modes that screen most lie between 24 and 70 meV.", "Electrons, at Γ: the conductivity mass is 5.0, and α uses ⟨√m⟩² = 4.1, over 2 bands. Summed over the polar modes, α is 4.97, and with a mean phonon of 47 meV the length √(ħ/2mω) is 4.4 Å. The polaron is bound by 250 meV, and its mass is 20. The bands' mixing, which is left out, would make the polaron heavier. By direction and band, the masses run from about 2.4 to 13 or more, so one mass stands for them only roughly. So heavy a carrier, with so short a length, may really be a small polaron, which this model doesn't describe. Many carriers would lie further from the edge than the band was followed, so the conductivity mass and the polaron's mass are rough. The band is no ellipsoid, and by a rough estimate its warping could change the polaron's mass by over a fifth. So the polaron's mass counts as no value.", "Holes, at Γ: the conductivity mass is 2.3, and α uses ⟨√m⟩² = 2.3. Summed over the polar modes, α is 3.72, and with a mean phonon of 47 meV the length √(ħ/2mω) is 6.0 Å. The polaron is bound by 183 meV, and its mass is 5.5. So heavy a carrier, with so short a length, may really be a small polaron, which this model doesn't describe. Another valley at the zone-boundary point k = (0.5, 0.5, 0), 0.15 eV further from the gap, is left out.", "Each band within 0.12 eV of an edge is calculated out to 0.4 Å⁻¹ from it, and interpolated smoothly between the calculated directions. The conductivity mass is from the carriers' mean squared speed in those bands, by Boltzmann's weights. Their kT is set to two fifths of the phonons' energy, so that a parabolic band's current would be carried at that energy.", "For the coupling and the range of masses, a band is taken as a parabola in each direction, which understates α and the polaron's mass where it flattens further out. Where it doesn't reach the phonons' energy, the parabola is fitted where it comes nearest to that, and is rough. In the coupling, a split-off band counts by its Boltzmann factor at 300 K, or is left out if it's over 0.04 eV away and flat in some direction. A polaron's mass is the conductivity mass times the factor that Feynman's whole solution gives for the ellipsoid that best fits its band."]}, "run_times": {"this_property": ["r²SCAN DFPT Γ-point phonons, permittivity and Born charges with their ground state (22 atoms, 54 k-points, further k-points of its own for the field's response): 66 s on 16 vCPUs (AMD EPYC).", "r²SCAN single point with band energies (22 atoms, 32 k-points, bands at 56 k-points): 10 s on 16 vCPUs (AMD EPYC).", "r²SCAN single point with band energies, 3 runs (22 atoms, 32 k-points, bands at 16 k-points): 12 to 19 s each on 4 vCPUs (AMD EPYC), summing to 48 s.", "Together these used 23 vCPU-minutes."]}}